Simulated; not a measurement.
{"formula": "BiO(NO3)", "space_group": "Aem2", "property": "Seebeck coefficient against doping and temperature", "of": {"carriers": "holes"}, "method": {"name": "Boltzmann equation at a constant relaxation time, on HSE06's bands with spin–orbit coupling, as our own script fitted them to its levels and r²SCAN's", "program": "The DFT code and BoltzTraP2 26.3.1", "known_error": "In our only tests with gaps over 1 eV in r²SCAN, on three oxides and TiCoSb, whose gaps reach 2.2 eV, it fell short of all 14 measured coefficients, typically by a third."}, "notes": ["BoltzTraP2 interpolated the bands from 542 k-points that symmetry leaves distinct, and misses further points near the edges by about 2 meV.", "Each mass is that of one parabolic band with as many holes and the same conductivity or Seebeck coefficient.", "While one sign of carrier conducts, the coefficient depends on how the relaxation time changes with energy, and not on its length. The second set of values has scattering in proportion to the density of states, which in doped crystals missed measurements by more, nearly always falling short, and sometimes had the wrong sign.", "Doping only moves the Fermi level in the static crystal's bands, which is crude at 10²¹ per cm³. Phonon drag and polarons are left out, and whether the crystal can be so doped or so heated isn't calculated.", "The remaining notes are on the crystal's structure and ground state.", "Without spin–orbit coupling, a wide gap in r²SCAN+rVV10 of an oxide of Bi is typically within about 10% of the measured edge of absorption.", "With spin–orbit coupling a gap in r²SCAN+rVV10 is usually too narrow, so it needn't be nearer the real one than the gap without."], "caution": "Some of these results are doubtful; see the notes after them.", "values": {"net_doping_per_cm3": [1e+18, 1e+19, 1e+20, 1e+21], "seebeck_coefficient_microvolt_per_K": {"300 K": [745, 547, 349, 154], "600 K": [804, 606, 407, 209], "900 K": [830, 631, 432, 232]}, "seebeck_coefficient_with_scattering_by_density_of_states_microvolt_per_K": {"300 K": [737, 539, 342, 158], "600 K": [814, 615, 417, 221], "900 K": [835, 637, 438, 237]}, "seebeck_coefficient_by_axis_microvolt_per_K": {"a": {"300 K": [771, 573, 374, 175], "600 K": [822, 624, 425, 225], "900 K": [857, 659, 460, 261]}, "b": {"300 K": [747, 549, 351, 157], "600 K": [805, 607, 408, 210], "900 K": [828, 630, 431, 230]}, "c": {"300 K": [737, 539, 340, 145], "600 K": [799, 601, 403, 206], "900 K": [833, 635, 436, 238]}}, "conductivity_over_relaxation_time_1e18_per_ohm_m_s": {"300 K": [0.013, 0.13, 1.3, 12], "600 K": [0.012, 0.12, 1.2, 11], "900 K": [0.011, 0.11, 1.1, 11]}, "conductivity_over_relaxation_time_by_axis_1e18_per_ohm_m_s": {"a": {"300 K": [0.00051, 0.0051, 0.051, 0.54], "600 K": [0.00055, 0.0055, 0.055, 0.56], "900 K": [0.00058, 0.0058, 0.058, 0.58]}, "b": {"300 K": [0.029, 0.29, 2.9, 28], "600 K": [0.027, 0.27, 2.7, 27], "900 K": [0.026, 0.26, 2.6, 25]}, "c": {"300 K": [0.0086, 0.085, 0.85, 7.8], "600 K": [0.0074, 0.074, 0.74, 7.1], "900 K": [0.007, 0.07, 0.69, 6.8]}}, "fermi_level_below_the_valence_band_top_eV": {"300 K": [-0.17, -0.11, -0.05, 0.02], "600 K": [-0.38, -0.26, -0.14, -0.01], "900 K": [-0.6, -0.43, -0.25, -0.05]}, "conductivity_mass_in_electron_masses": {"300 K": [2.2, 2.2, 2.2, 2.3], "600 K": [2.4, 2.4, 2.4, 2.5], "900 K": [2.5, 2.5, 2.6, 2.6]}, "seebeck_mass_in_electron_masses": {"300 K": [7.0, 7.0, 7.0, 6.4], "600 K": [5.5, 5.5, 5.5, 5.2], "900 K": [4.5, 4.5, 4.5, 4.2]}, "highest_power_factor_over_relaxation_time_1e10_W_per_m_K2_s": {"300 K": 29, "600 K": 50, "900 K": 59}, "doping_at_that_power_factor_per_cm3": {"300 K": 8e+20, "600 K": 1e+21, "900 K": 1e+21}, "seebeck_coefficient_at_that_power_factor_microvolt_per_K": {"300 K": 170, "600 K": 209, "900 K": 232}, "gap_of_these_bands_eV": 3.68}, "structure": {"cell": {"a": 9.434, "b": 5.762, "c": 5.763}, "sites": [["Bi", "4c", 0.1285, 0.25, 0], ["N", "4c", 0.3586, 0.25, 0.3599], ["O", "4a", 0, 0, 0.2079], ["O", "4c", 0.4629, 0.25, 0.4771], ["O", "8d", 0.2975, 0.0626, 0.2906]], "relaxed_in": "r²SCAN+rVV10", "starting_structure": "a calculated one, made by putting other elements into a structure from the Materials Project or the Crystallography Open Database and relaxing it with the learned potential PET-OMat"}, "ground_state": {"method": "r²SCAN+rVV10", "program": "dft", "energy_above_hull_meV_per_atom": 43, "magnetic_order": "none"}, "notes_on_the_results": {"notes": ["The bands are r²SCAN's, corrected by a fit to HSE06's own levels at 64 k-points. Near the edges the fit misses a point that is left out of it by about 16 meV, on average.", "The bands have a gap of 3.68 eV, against a gap of 2.88 eV in r²SCAN with spin–orbit coupling.", "Within 0.3 eV of their top, the valence bands have maxima at a point near k = (0.46, 0.47, 0.34) (4 valleys). Here k is in the reciprocal axes of the conventional cell. Near the valence band's top the fit misses one of HSE06's own levels by 60 meV, so a valley there may be only the fit's, and the holes' masses and coefficients may be well off. Valleys with a barrier of under 15 meV between them count as one.", "The values without an axis are for grains of all orientations side by side. It can conduct under 5% as well along a as it does at best, so the coefficient there is of little use.", "The highest power factor is sought among the dopings of 10¹⁷ to 10²¹ per cm³ that give the coefficient the carriers' own sign, and leave the Fermi level within 0.5 eV of the gap. At 600 and 900 K it is still rising at one of those limits.", "The remaining notes are on the crystal's structure and ground state.", "The crystal lies 43 meV per atom above another structure of this formula, one built by analogy with a form of YNO₄, in space group Pcca."]}, "run_times": {"this_property": ["r²SCAN single point, 2 runs (12 atoms): 11 s (64 k-points) and 21 s (256 k-points) on 4 vCPUs (AMD EPYC).", "r²SCAN single point with band energies, 3 runs (12 atoms, 64 k-points): from 12 s (bands at 20 k-points) to 23 s (bands at 80 k-points) on 4 vCPUs (AMD EPYC), summing to 48 s.", "r²SCAN+SOC single point with band energies, 9 runs (12 atoms, 64 k-points): from 6 s (bands at 8 k-points) to 25 s (bands at 116 k-points) on 16 vCPUs, summing to 2.4 min.", "Gaussian-process model of a hybrid's correction to the bands, 4 runs: 3 to 5 s each on 4 vCPUs (AMD EPYC), summing to 16 s.", "HSE06+SOC single point with band energies, 3 runs (12 atoms, 32 k-points, light settings): from 56 s (bands at 16 k-points) to 91 s (bands at 20 k-points) on 16 vCPUs (AMD EPYC), summing to 3.5 min.", "BoltzTraP2, band interpolation and Boltzmann transport (12 atoms, 18 bands, 542 irreducible k-points): 27 s on 4 vCPUs (AMD EPYC).", "BoltzTraP2, band interpolation and search for valleys (12 atoms, 18 bands, 542 irreducible k-points): 20 s on 4 vCPUs (AMD EPYC).", "Together these used 1.7 vCPU-hours."]}}